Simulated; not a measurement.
{"formula": "Ba2ZnSb2", "space_group": "Ibam", "property": "point defect", "of": {"defect": "Sb vacancy"}, "method": {"name": "HSE06 supercell at one k-point, with the atoms held where r²SCAN+rVV10 left them after a search in PBEsol, and corrected for its size", "program": "VASP 6.6.1, with our DFT code for the band gap and the permittivities, and pydefect 0.10.1 for the correction", "known_error": "Seven anion vacancies' levels were 0.5 eV from measured ones on average."}, "notes": ["Charges from +3 to +1 were calculated, in a supercell of 50 atoms whose images lie 13.1 Å apart. There, at one mean-value k-point, away from Γ, VASP relaxed seven defect structures with PBEsol, and then, with r²SCAN+rVV10, the best at each charge that the defect held. A relaxation stops, often at its first step in the second functional, once it is predicted to gain under 4 meV more in the first or 8 meV in the second, and that gain is counted. One that runs out of steps may have up to 50 meV left. The size correction (after Kumagai and Oba) uses a static permittivity of 16 to 23 by axis.", "A shallow level's depth isn't the hybrid's own, since the model takes its mass and permittivity from the study in r²SCAN.", "The remaining notes are on the crystal's structure and ground state.", "Without spin–orbit coupling, a narrow gap in r²SCAN+rVV10 of a compound of Sb, Te, Hg or Tl can be too wide as well as too narrow.", "With spin–orbit coupling a gap in r²SCAN+rVV10 is usually too narrow, so it needn't be nearer the real one than the gap without."], "caution": "Some of these results are doubtful; see the notes after them.", "structure": {"cell": {"a": 7.197, "b": 14.161, "c": 6.966}, "sites": [["Ba", "8j", 0.2038, 0.3632, 0], ["Zn", "4a", 0, 0, 0.25], ["Sb", "8j", 0.2054, 0.1104, 0]], "relaxed_in": "r²SCAN+rVV10", "starting_structure": "a measured one from the Crystallography Open Database"}, "values": {"host_band_gap_eV": 0.8, "stable_charges": [2, 1, 0], "further_charges_may_be_stable": true, "transition_levels": [{"charges": "+2/+1", "above_valence_band_eV": 0.08, "below_conduction_band_eV": 0.72}, {"charges": "+1/0", "above_valence_band_eV": 0.77, "below_conduction_band_eV": 0.03, "kind": "shallow donor"}]}, "ground_state": {"method": "r²SCAN+rVV10", "program": "our DFT code", "energy_above_hull_meV_per_atom": 0, "magnetic_order": "none"}, "notes_on_the_results": {"notes": ["VASP then ran HSE06 on three of the defect's structures and on the perfect cell, with the atoms held. Those are the states that were stable in r²SCAN or might become so, and the hybrid hasn't tested any other charge. The valence-band top is the perfect cell's highest level, moved by r²SCAN's step from its k-point to the true top, and the gap of 0.8 eV is HSE06's by our DFT code. These values leave out spin–orbit coupling, which narrows the ground state's gap by 0.20 eV.", "As the Fermi level rises through the gap, the defect's charge goes from +2 to +1, then 0. (+2/+1) lies 0.08 eV above the valence-band top and 0.72 eV below the conduction-band bottom. (+1/0) is shallow: no supercell had that charge, and a hydrogen-like model with a calculated band mass of 0.64 free-electron masses binds it by roughly 0.025 eV. No negative state was found to be stable in the gap.", "Counting from the valence-band top, the study from r²SCAN+rVV10's energies, in the same gap, has (+1/0) shallow, about 0.025 eV from the conduction-band bottom by a hydrogen-like model.", "At a charge of +2, with one unpaired electron and 43% of the atoms' spin on three Sb and two Zn, its 2 nearest Zn (at first 2.77 Å away) move about 0.1 Å outwards. At a charge of +1, its 2 nearest Zn (at first 2.77 Å away) move about 0.3 Å inwards.", "No run was made at a charge of 0, so a deeper state there isn't ruled out. No run was made at a negative charge, since the search stops where PBEsol shows no level of the defect's own for more electrons, so such a state isn't ruled out. That near the valence-band top, and at so high a charge, (+2/+1) may not lie in the gap at all, given the error of the correction for the cell's size."]}, "run_times": {"this_property": ["Our DFT code, r²SCAN single point, 2 runs (10 atoms): 12 s (32 k-points) and 15 s (128 k-points) on 4 vCPUs (AMD EPYC).", "Our DFT code, r²SCAN single point with band energies (10 atoms, 72 k-points, bands at 80 k-points): 10 s on 16 vCPUs (AMD EPYC).", "Our DFT code, r²SCAN single point with band energies, 2 runs (10 atoms): 9 s (48 k-points, bands at 4 k-points) and 18 s (72 k-points, bands at 22 k-points) on 4 vCPUs.", "Our DFT code, HSE06 single point with band energies (10 atoms, 48 k-points, bands at 2 k-points): 3.6 min on 16 vCPUs (AMD EPYC).", "Our DFT code, r²SCAN DFPT Γ-point phonons, permittivity and Born charges with their ground state (10 atoms, 128 k-points, further k-points of its own for the field's response): 8.3 min on 4 vCPUs (Intel Xeon 6975P-C).", "pydefect, finite-size charge corrections, 13 runs: 2 to 3 s each on 4 vCPUs (AMD EPYC), summing to 30 s.", "Its runs, timed or not, include those on the perfect crystal, and the semilocal search for the defect's structures."]}}